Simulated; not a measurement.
{"formula": "SrPd3O4", "space_group": "Pm-3n", "property": "electron–phonon coupling and superconductivity", "method": {"name": "An attempt at harmonic phonons and their coupling to the electrons by linear response in r²SCAN, without spin–orbit coupling, and then at the isotropic Eliashberg equations, with an assumed μ* of 0.13, the conventional value (arXiv:cond-mat/9604124), which we take at the phonons' root mean square energy", "program": "dft"}, "notes": ["The DFT code relaxed the crystal again in r²SCAN, where its volume is the same. Linear response gave its harmonic phonons and their coupling to the electrons, on a mesh that stands for a supercell 12 Å wide. The electrons' smearing of 0.4 eV, with which the phonons were calculated, can hide a weak charge-density wave. For the sums over the Fermi surface, the phonons and their coupling were interpolated onto a much denser mesh."], "caution": "Some of these results are doubtful; see the notes after them.", "structure": {"cell": {"a": 5.844}, "sites": [["Sr", "2a", 0, 0, 0], ["Pd", "6c", 0.25, 0, 0.5], ["O", "8e", 0.25, 0.25, 0.25]], "relaxed_in": "r²SCAN", "starting_structure": "a measured one from the Crystallography Open Database"}, "values": {"electron_phonon_coupling_lambda": null, "superconducting_temperature_K": null}, "ground_state": {"method": "r²SCAN", "program": "dft", "energy_above_hull_meV_per_atom": 0, "magnetic_order": "none"}, "notes_on_the_results": {"notes": ["No value is given. It is a semimetal or a poor metal, with a plasma energy of 0.9 eV in r²SCAN, whose few carriers depend too much on the functional and the mesh.", "The run's numbers follow all the same. They may be far off.", "Coupling: λ = 0.05, with 0.16 states per eV per atom at r²SCAN's Fermi level. The phonons that couple have a logarithmic mean of 20.0 meV and a root mean square of 36.0 meV, so λ⟨ω²⟩ = 66 meV². That product goes inversely as the mass of the atoms that move, so it weighs light atoms most, and compares the strength of scattering only between crystals of like masses. The highest phonon is 67.7 meV.", "Phonons under 19.4 meV give half of λ. By wavevector, the 17% of the zone that couples most strongly gives half. The three lowest of the 48 branches give 27%. By the atoms that move, Sr gives 0.01, Pd gives 0.03 and O gives 0.02.", "Transition: the isotropic Eliashberg equations give none down to 0.1 K with an assumed repulsion of μ* = 0.13, or even 0.10.", "The coupling makes the electrons 1 + λ = 1.05 times as heavy, and with that their heat capacity over the temperature is γ = 3.21 mJ/(mol K²) per formula unit. The bands alone give a plasma energy of E = 0.9 eV and a Fermi speed of v = 0.15 × 10⁶ m/s, in the mean over directions. With no isotropic transition, no gap, penetration depth or coherence length is given.", "With an eighth of the points on the mesh for the Fermi surface, λ comes out 7% higher. That is usually mostly the coarser mesh's own error, and no error bar. The density of states on the mesh for the Fermi surface is 12% above the converged one, so λ is probably about as much too high. The figure that is given for the states at the Fermi level is the converged one, and not the mesh's. The phonons' own mesh wasn't refined.", "The remaining notes are on the crystal's structure and ground state.", "The ground state's bands, in r²SCAN, touch or overlap only slightly, and that functional can close a real gap."], "on_the_method": {"known_error": "In our tests on 39 superconductors it gave 0.3 to 5.5 times the measured transition temperature, and typically 1.3 times, on 20 its λ was typically 1.5 times the value inferred from experiment, and a few metals that hardly superconduct, or don't, got transitions of up to 12 K. Those runs had passed the checks that this one failed."}}, "run_times": {"this_property": ["r²SCAN single point, 2 runs (16 atoms): 6 s (54 k-points) and 14 s (500 k-points) on 4 vCPUs (AMD EPYC).", "r²SCAN relaxation (16 atoms, 256 k-points, 4 steps): 6 s on 16 vCPUs (AMD EPYC).", "r²SCAN DFPT electron–phonon coupling with its ground state, Boltzmann resistivity and Eliashberg equations (16 atoms, 6×6×6 k-mesh, 2×2×2 q-mesh, 14×14×14 fine k- and q-mesh): 10 min on 60 vCPUs (Intel Xeon).", "Together these used 10 vCPU-hours."]}}